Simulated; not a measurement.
{"formula": "Ni2RhCu6", "space_group": "P-6m2", "property": "altermagnetism and spin splitting", "method": {"name": "r²SCAN", "program": "dft", "known_error": "Its classing of a given order agreed with a second analysis for all 137 antiferromagnets in our tests, so it is as sure as the calculated order and structure."}, "caution": "The crystal's structure or ground state is in some doubt; see the notes after the results.", "structure": {"cell": {"a": 2.532, "c": 19.005}, "sites": [["Ni", "2g", 0, 0, 0.3312], ["Rh", "1c", "1/3", "2/3", 0], ["Cu", "2g", 0, 0, 0.1162], ["Cu", "2h", "1/3", "2/3", 0.2247], ["Cu", "2h", "1/3", "2/3", 0.4373]], "relaxed_in": "r²SCAN", "starting_structure": "a calculated one from the Alexandria database"}, "values": {"is_altermagnet": false, "largest_spin_moment_within_a_sphere_μB": 0.39}, "ground_state": {"method": "r²SCAN", "program": "dft", "energy_above_hull_meV_per_atom": 95, "magnetic_order": "antiferromagnetic", "kind_of_order_is_decided_in_this_method": false}, "notes_on_the_results": {"notes": ["In the calculated order, spins are parallel out to 5.06 Å, and opposed in all of the Ni–Ni pairs at 6.42 Å and in all of the Ni–Rh pairs at 6.46 Å. The real crystal's pattern can be another.", "It isn't an altermagnet, since a translation takes one spin's atoms to the other's, which makes the two spins' bands the same at every k-point. None of the orders that were searched is one.", "The remaining notes are on the crystal's structure and ground state.", "The magnetic order is undecided, since the lowest states are too close to rank with confidence. DFT often gives a metal weak moments that the real one lacks, so this one's may not be real.", "The ground state leaves out spin–orbit coupling, which is strong on Rh, and can change or remove the moments, and with them the order and any gap."]}}